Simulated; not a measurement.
{"formula": "La3InSn6", "space_group": "Cmmm", "property": "electric field gradients and quadrupole couplings", "method": {"name": "r²SCAN", "program": "dft", "known_error": "In our tests on 74 crystals, 83 quadrupole couplings of various elements lay typically 10% from the measured ones, and within 25% four times in five, though small ones can be far off."}, "notes": ["The gradients are for atoms at rest. Vzz is the tensor's principal value of largest size. A coupling is the size of eQVzz/h, for the isotope's tabulated quadrupole moment Q (Stone, IAEA, INDC(NDS)-0833, 2021). A site's number counts its element's sites in the structure's order.", "Spin–orbit coupling is left out, which can move the gradients at and beside In and Sn. In our tests it moved some heavy elements' by next to nothing, and Bi's in Bi₂Se₃ by over half."], "structure": {"cell": {"a": 4.604, "b": 26.532, "c": 4.712}, "sites": [["La", "2a", 0, 0, 0], ["La", "4i", 0, 0.182, 0], ["In", "2c", 0.5, 0, 0.5], ["Sn", "4i", 0, 0.4082, 0], ["Sn", "4j", 0, 0.0921, 0.5], ["Sn", "4j", 0, 0.2863, 0.5]], "relaxed_in": "r²SCAN", "starting_structure": "a guess, made by putting other elements into another crystal's structure, and relaxing or resizing it with learned potentials"}, "values": {"sites": {"La1": {"Vzz_1e21_V_per_m2": -1.97, "asymmetry": 0.57, "isotope": "139La", "quadrupole_coupling_size_MHz": 9.8, "highest_NQR_line_MHz": 2.03}, "La2": {"Vzz_1e21_V_per_m2": -2.98, "asymmetry": 0.72, "isotope": "139La", "quadrupole_coupling_size_MHz": 14.8, "highest_NQR_line_MHz": 3.01}, "In": {"Vzz_1e21_V_per_m2": 7.96, "asymmetry": 0.02, "Vzz_axis": "along b", "isotope": "115In", "quadrupole_coupling_size_MHz": 149, "highest_NQR_line_MHz": 24.8}, "Sn1": {"Vzz_1e21_V_per_m2": 21.2, "asymmetry": 0.62}, "Sn2": {"Vzz_1e21_V_per_m2": 19.4, "asymmetry": 0.61}, "Sn3": {"Vzz_1e21_V_per_m2": -17.7, "asymmetry": 0.68}}}, "ground_state": {"method": "r²SCAN", "program": "dft", "energy_above_hull_meV_per_atom": 8, "magnetic_order": "none"}, "notes_on_the_results": {"notes": ["By Löwdin's projections, In's p orbital along the axis of Vzz holds 0.55 electrons, and the two across it 0.66 each on average. These counts move charge from anions to cations, so they compare only between sites with like neighbours, and to about 0.03 electron. In our tests an imbalance of under 0.2 electron followed the gradient poorly.", "At La1, La2, Sn1, Sn2 and Sn3, a coarser mesh of k-points may change the gradient by up to a quarter, or by 0.04 × 10²¹ V/m² where it is small."]}, "run_times": {"this_property": ["r²SCAN single point with electric field gradients, 2 runs (10 atoms): 19 s (630 k-points) and 37 s (1,440 k-points) on 16 vCPUs (AMD EPYC).", "r²SCAN single point (10 atoms, 432 k-points): 19 s on 16 vCPUs (AMD EPYC).", "Together these used 20 vCPU-minutes."]}}